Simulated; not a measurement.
{"formula": "TcAl6", "space_group": "Cmcm", "property": "surface energy and work function", "of": {"face": "(0 0 1)", "terminations": ["half a plane of Al, with 2 Al at 0.90 Å beneath it as cut", "half a plane of Al, with TcAl2 at 1.34 Å beneath it as cut"]}, "method": {"name": "r²SCAN on a slab", "program": "dft", "known_error": "In our r²SCAN tests, work functions were 0.2 eV too low on average and up to 0.7 (37 faces of 16 crystals), and five elements' mean surface energies within 21% of measurement; compounds' are untested."}, "notes": ["The surface stress is rough: in our test on one face of a metal, it went from 0.8 to 1.9 N/m with the mesh and the thickness.", "The cut leaves half of one plane on each side, and a face that ends in a whole plane can have very different values.", "The cut breaks 36.2 Al–Al (2.52 to 2.96 Å) and 10.1 Tc–Al (2.50 to 2.62 Å) bonds per nm², for the two new faces together.", "The slab's two sides differ, so its energy and stress are their means, and any pair of numbers is in the order of the terminations.", "The slab is bare and stoichiometric. A learned potential (PET-OMat) chose its cut and starting positions, from which r²SCAN relaxed it, with its middle held. A reconstruction may have been missed, and no other thickness was tried."], "caution": "Some of these results are doubtful; see the notes after them.", "structure": {"cell": {"a": 7.585, "b": 6.549, "c": 8.958}, "sites": [["Tc", "4c", 0, 0.0423, 0.25], ["Al", "8e", 0.1761, 0, 0], ["Al", "8f", 0, 0.3652, 0.1002], ["Al", "8g", 0.1815, 0.7083, 0.25]], "relaxed_in": "r²SCAN", "starting_structure": "a calculated one from the Materials Project", "slab": {"atoms": 56, "thickness_A": 17.9, "surface_cell": {"a": 5.01, "b": 10.02, "gamma": 81.6}}}, "values": {"mean_surface_energy_J_per_m2": 1.52, "work_function_eV": [4.46, 4.58], "mean_tensile_surface_stress_averaged_over_directions_N_per_m": 1.7, "outer_atoms_move_out_from_slab_middle_A": [{"Al": -0.86}, {"Al": -0.78}]}, "ground_state": {"method": "r²SCAN", "program": "dft", "energy_above_hull_meV_per_atom": 14, "magnetic_order": "none"}, "notes_on_the_results": {"notes": ["Relaxing moves Al atoms by up to 1.3 Å, so the values are of a face that has rearranged, and may no longer end as it was cut.", "Another cut of this face gives 1.53 J/m², as the mean of its two sides.", "Another cut of this face gives 1.6 J/m²."]}, "run_times": {"this_property": ["The learned potential PET-OMat, first guess at the structure, which DFT may not use (14 atoms): 7 s on 4 vCPUs (Intel Xeon).", "The learned potential PET-OMat, screening and relaxations of candidate slabs, 3 runs (at most 112 atoms): from 60 s (1 face) to 4.3 min (12 faces) on 16 vCPUs (Intel Xeon), summing to 6.6 min.", "r²SCAN relaxation in a fixed cell, 6 runs (cell with vacuum): from 64 s (28 atoms, 64 k-points, 6 steps) to 1.9 min (42 atoms, 32 k-points, 7 steps) on 16 vCPUs, summing to 7.9 min.", "r²SCAN single point, 10 runs: from 5 s (14 atoms, 968 k-points) to 2.1 min (42 atoms, 66 k-points, cell with vacuum) on 16 vCPUs, summing to 9.0 min.", "Together these used 6.3 vCPU-hours.", "These runs were for 6 cuts of its faces together."]}}